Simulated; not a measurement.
{"formula": "Ni2AlO4", "space_group": "Imma", "property": "magnetic ground state among collinear orders", "method": {"name": "r²SCAN+U (U = 2.4 eV on Ni)", "program": "dft", "known_error": "On oxides and halides with a U in our tests, it told rightly whether a magnet has a net moment or is an antiferromagnet in 158 of 184, missed measured ordered moments by 0.3 μB on average, and gave an order to 10 of 11 that really have none. Its competing phases and elements may have used one too. Put on one zero, their energies agreed within 0.13 meV per atom in nine of ten, but about one magnetic run in fifty ended in another state."}, "notes": ["The moments are spins alone, and a site's is that within a sphere whose radius is about 0.4 of its atom's shortest bond.", "A label such as Ni1 counts that element's sites, in the structure's order."], "caution": "Some of these results are doubtful; see the notes after them.", "values": {"magnetic_order": "ferrimagnetic", "kind_of_order_is_decided_in_this_method": true, "net_moment_μB_per_formula_unit": 1.0, "magnetisation_T": 0.17, "site_moments_μB": {"Ni1": -1.15, "Ni2": 1.68, "O1": 0.09, "O2": 0.09}, "spin_polarisation_at_fermi_level_percent": -100, "whole_band_gap_of_the_insulating_spin_eV": 3.04, "list_of_orders": [{"order": "spins opposed in half of the Ni1–Ni2 pairs at 3.03 Å, none of the Ni1–Ni1 pairs at 3.07 Å and all of the Ni2–Ni2 pairs at 3.22 Å", "energy_meV_per_magnetic_atom": -2.6}, {"order": "the ground state's order (spins opposed in all of the Ni1–Ni2 pairs at 3.03 Å, none of the Ni1–Ni1 pairs at 3.07 Å and none of the Ni2–Ni2 pairs at 3.22 Å)", "energy_meV_per_magnetic_atom": -2.0}, {"order": "spins opposed in none of the Ni1–Ni2 pairs at 3.03 Å, none of the Ni1–Ni1 pairs at 3.07 Å and half of the Ni2–Ni2 pairs at 3.22 Å", "energy_meV_per_magnetic_atom": -1.5}, {"order": "parallel spins", "energy_meV_per_magnetic_atom": 0}]}, "structure": {"cell": {"a": 6.086, "b": 5.737, "c": 7.641}, "sites": [["Ni", "4c", 0.25, 0.25, 0.25], ["Ni", "4e", 0, 0.25, 0.6018], ["Al", "4a", 0, 0, 0], ["O", "8h", 0, 0.022, 0.247], ["O", "8i", 0.2059, 0.25, 0.002]], "relaxed_in": "r²SCAN+U (U = 2.4 eV on Ni)", "starting_structure": "a calculated one from the Materials Project"}, "ground_state": {"method": "r²SCAN+U", "program": "dft", "energy_above_hull_meV_per_atom": 55}, "notes_on_the_results": {"notes": ["By their coarse meshes of k-points, the list's energies can be several meV off.", "The polarisation is averaged over about 0.1 eV, and is negative since it favours the minority spin.", "Spins are parallel out to 3.04 Å, and opposed in all of the Ni1–Ni2 pairs at 3.09 Å and in none of the Ni2–Ni2 pairs at 3.26 Å.", "This is the lowest state found from 13 collinear starts. The list's distances and energies, per Ni, are from rougher runs with fewer k-points, on the structure relaxed from parallel spins. With the two compared states relaxed and with the full k-points, this state lies 8.0 meV per Ni below parallel spins. The order that is lowest in the list has no final run to set against this one, so the pattern of the opposed spins is in doubt. The list leaves out further states, from +0.5 up.", "The electrons with a U may settle in several states, and this is the lowest that a search found in this cell.", "It is a half-metal, with its gap in the majority spin.", "The crystal comes out as a metal with its U, which suits insulators: a U favours moments, and an order of charges or orbitals that would open a gap can be missed."]}}